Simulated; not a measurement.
{"fragment": "C2H6", "formula": "C2H6", "face": "NiSi₂(111)", "about": "Part of a network of reactions for the thermal atomic layer deposition of NiSi2 on itself. The slab was cut from the crystal at rev-vdW-DF2's lattice (a = 5.437 Å), and is 10.9 Å thick, with its lowest 50% of atoms held and Si outermost. In rev-vdW-DF2 it had the lowest surface energy of 18 endings of 9 low-index faces that aren't polar, each in its smallest cell, at chemical potentials midway between those of the film's equilibria with its two neighbouring solids. In rev-vdW-DF2's tests of this slab with Cl, CO and an adatom, a finer k-mesh than the energies' moved an energy of adsorption by up to 0.02 eV (2.5%), a wider cell (where the site was the same) by 0.009 eV (1.1%), and more held layers by 0.01 eV (1.2%), where the percentages are of those energies' mean size.", "method": "Plane-wave PAW DFT. rev-vdW-DF2 made the structures and vibrations, from starts that learned potentials proposed, and r²SCAN+rVV10, optB88-vdW and RPBE are single points on those structures. optB88-vdW is close kin to rev-vdW-DF2, so their agreement shows little, and RPBE has no dispersion, so it binds large fragments too weakly. A star marks what is adsorbed. Each fragment is alone in its cell on a clean face, where a film that grows is crowded and rough. Energies are electronic, with no zero-point energy unless they say so. The slab is Ni36Si72, with its lowest 54 atoms held, in a cell of 1.15 nm² by 27.5 Å, with a dipole correction. Its k-mesh is 2×2 shifted for structures and 3×3 shifted for energies, which are extrapolated from a Gaussian smearing of 0.2 eV. Each energy had a search for lower electronic states. rev-vdW-DF2's also tested for a magnet, and the other methods have spin only where it found one. Free molecules and solids were relaxed in rev-vdW-DF2 too, in cells and meshes of their own, and each method has one cutoff for them and the slab. Atoms count as bonded within 1.22 times the sum of their covalent radii plus 0.1 Å, and hollows of different stacking aren't told apart. Wavenumbers are with the slab held still, so by the reduced mass the stretch of a bond to one of its atoms is too low, by up to about half where that atom is much the lighter.", "search": "The learned potential PET-MAD relaxed 40 starts, which were made by docking it at random sites. It then tried 16 changes to the lowest. Another learned potential relaxed 96 more starts. DFT relaxed 5 of the proposed structures.", "known_errors": ["Against 9 binding energies of H, O and small molecules on Ru, Rh and Ir, derived from measurements, the mean absolute error was 0.33 eV (29% of the mean size) in rev-vdW-DF2, 0.49 (43%) in r²SCAN+rVV10, 0.33 (29%) in optB88-vdW and 0.29 (25%) in RPBE. In rev-vdW-DF2, all of them were too strong. RPBE's error is mostly that of NH₃ and two alkanes, which it binds too weakly or not at all. In rev-vdW-DF2, 7 differences between them of over 0.2 eV (0.61 on average) were 25% off, and 100% had the right sign. So rev-vdW-DF2 missed our pass mark (0.2 eV and 25%, with differences under 50% off and 85% right in sign). Trends between faces are barely tested. No measured case had a halogen, a precursor or a large ligand, or was on Mo or a compound.", "A random 75 early fragments were searched again, about three times as hard and from another seed. In rev-vdW-DF2 that found a state over 0.1 eV lower (3% of a mean formation energy) in 6 of them, by at most 0.8 eV. The larger ones among them had had about 50 to 65 starts on PET-MAD, where later ones have 112."], "adsorption_energy_eV": {"reaction": "C2H6(g) → C2H6*", "rev-vdW-DF2": -0.21, "r²SCAN+rVV10": -0.21, "optB88-vdW": -0.26, "RPBE": 0.11, "range": "0.37 eV, 187% of their mean size (0.05 eV without RPBE)", "signs": "differ, but only by RPBE's"}, "formation_energy_eV": {"reaction": "2 CH4(g) → C2H6* + H2(g)", "rev-vdW-DF2": 0.51, "r²SCAN+rVV10": 0.59, "optB88-vdW": 0.45, "RPBE": 0.93, "range": "0.48 eV, 77% of their mean size (0.14 eV without RPBE)", "signs": "agree"}, "desorption": {"about": "Whole, by detailed balance with an ideal gas, assuming that every collision sticks with no barrier, on 15 sites a nm². It may react sooner. The adsorbate's atoms vibrate harmonically on a rigid slab, with imaginary modes and those under 50 cm⁻¹ raised to that, which understates the entropy of what is loosely bound.", "°C": [200, 300, 400], "rev-vdW-DF2_zero_point_change_on_adsorbing_eV": 0.01, "free_energy_of_adsorption_at_10_Pa_eV": {"rev-vdW-DF2": [0.75, 0.93, 1.11], "r²SCAN+rVV10": [0.74, 0.92, 1.1], "optB88-vdW": [0.69, 0.87, 1.05]}, "log10_rate_constant_per_s": {"rev-vdW-DF2": [12.1, 12.3, 12.4], "r²SCAN+rVV10": [12.0, 12.2, 12.4], "optB88-vdW": [11.5, 11.8, 12.0], "range": [0.6, 0.5, 0.4]}, "unbound_at_this_structure_or_too_weakly_bound_for_a_rate_in": ["RPBE"]}, "in_rev-vdW-DF2": {"bonded": "no bond to the slab", "bonds_to_the_slab_Å": "none, and the nearest contact is 3.14 Å", "own_bonds_Å": {"C1–H2": 1.1, "C1–H3": 1.1, "C1–H4": 1.1, "C1–C5": 1.53, "C5–H6": 1.1, "C5–H7": 1.1, "C5–H8": 1.1}, "bader_charge_e": -0.03, "bader_charges_e": {"C1": 0.04, "H2": -0.01, "H3": -0.02, "H4": -0.02, "C5": 0.03, "H6": -0.01, "H7": -0.03, "H8": -0.01}, "work_function_eV": {"clean": 4.74, "with_it": 4.68}, "largest_move_of_a_slab_atom_Å": 0.01, "wavenumbers_cm-1": "17 33 46 67 82 95 306 794 798 984 1173 1177 1358 1367 1438 1442 1448 1448 2925 2932 2977 2980 3007 3009", "structure_Å": "C1 0.00 0.00 3.46; H2 0.28 -0.16 4.51; H3 0.81 0.56 2.98; H4 -0.04 -0.99 2.98; C5 -1.33 0.73 3.34; H6 -2.15 0.17 3.81; H7 -1.61 0.89 2.29; H8 -1.29 1.73 3.82"}, "run_times": ["a search for a fragment's poses with the learned potential PET-MAD (116 atoms): 262 s on 16 vCPUs (AMD EPYC).", "relaxations with a learned potential, and not DFT (116 atoms): 20 s on one shared H100.", "rev-vdW-DF2 relaxation of a slab, 6 runs (108 to 116 atoms): 33 to 479 s each on 16 vCPUs (AMD EPYC, Intel Xeon).", "rev-vdW-DF2 single point on a slab, with a search for lower electronic states, 3 runs (108 to 116 atoms): 26 to 501 s each on 16 vCPUs (AMD EPYC).", "r²SCAN+rVV10 single point on a slab, with a search for lower electronic states, 2 runs (108 to 116 atoms): 128 to 203 s each on 16 vCPUs (AMD EPYC).", "optB88-vdW single point on a slab, with a search for lower electronic states, 2 runs (108 to 116 atoms): 47 to 94 s each on 16 vCPUs (AMD EPYC).", "RPBE single point on a slab, with a search for lower electronic states, 2 runs (108 to 116 atoms): 45 to 60 s each on 16 vCPUs (AMD EPYC).", "rev-vdW-DF2 force constants of an adsorbate by finite differences in the DFT code, 2 runs (116 atoms): 350 to 502 s each on 16 vCPUs (AMD EPYC)."]}